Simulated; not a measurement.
{"formula": "MgZr3Ir4", "space_group": "R-3m", "property": "optical response and colour of a metal", "method": {"name": "r²SCAN", "program": "dft", "known_error": "In our tests on 21 metals, its reflectance near 633 nm missed the measured one by 4 percentage points in the median, but by 19 to 28 in copper, TiN and AuAl₂, and in an earlier test by 38 in VN."}, "notes": ["The spectrum is that of independent particles, without local fields or spin–orbit coupling. The free electrons' damping isn't calculated, but taken as 0.1 eV. The transitions between bands are smeared by 0.1 eV, and their lifetimes, which would smooth peaks and dips, are left out.", "A reflectance is a flat surface's at normal incidence, and the colour is that of its mirror reflection in daylight. They and ε are means over polarisations. The film is free-standing and has that mean ε, and the sunlight is AM1.5G. The sphere is far smaller than the wavelength, and a value for a range is a mean over photon energy. The dip is the lowest clear local minimum from 390 to 750 nm, and its place is only rough.", "These are the figures of the magnetic order that is given, and can change much with that order. The plasma energy and colour can be far off if the moments are false.", "The lowest plasmon is taken as the first energy at which ε₁ rises through zero with an ε₂ under 2, or under 5 if that zero is sharp. The strongest peak of energy loss can lie far higher. Over 8 eV ε₁ often grazes zero, so the plasmon can be many eV wide, and another zero could have counted. Its energy hasn't been tested against measurement.", "The remaining notes are on the crystal's structure and ground state.", "The magnetic orders were compared without spin–orbit coupling, which is strong on Ir, and can change which is lowest."], "caution": "The crystal's structure or ground state is in some doubt; see the notes after the results.", "structure": {"cell": {"a": 4.613, "c": 22.576}, "sites": [["Mg", "3a", 0, 0, 0], ["Zr", "3b", 0, 0, 0.5], ["Zr", "6c", 0, 0, 0.2553], ["Ir", "6c", 0, 0, 0.1286], ["Ir", "6c", 0, 0, 0.3789]], "relaxed_in": "r²SCAN", "starting_structure": "a calculated one from the Alexandria database"}, "values": {"unscreened_plasma_energy_of_free_electrons_eV": 4.78, "least_unscreened_plasma_energy_over_polarisations_eV": 4.53, "polarisation_of_plasmon_and_onset": "none, as they are those of the mean ε", "lowest_plasmon_eV": 14.17, "interband_onset_eV": null, "reflectance_percent": {"450 nm": 43, "550 nm": 38, "633 nm": 46, "650 nm": 48}, "permittivity_at_633_nm": {"ε1": 1.1, "ε2": 14}, "dip_in_reflectance": {"wavelength_nm": 530, "reflectance_percent": 38}, "interband_ε2": {"0.5 eV": 54, "0.75 eV": 27, "1 eV": 21, "1.25 eV": 19, "1.5 eV": 18, "2 eV": 13, "3 eV": 16, "5 eV": 14}, "colour_CIELAB": {"L*": 70, "a*": 7, "b*": -3, "C*": 8}, "sunlight_absorbed_by_an_opaque_piece_percent": 46, "daylight_through_a_10_nm_film_percent": 36, "width_of_hyperbolic_range_eV": 0.0, "absorption_of_a_small_sphere_in_water_um2_per_um3": {"400 to 700 nm": 13, "700 to 1350 nm": 7.1}, "mean_interband_ε2_from_800_to_2500_nm": 25}, "ground_state": {"method": "r²SCAN", "program": "dft", "energy_above_hull_meV_per_atom": 66, "magnetic_order": "ferromagnetic", "kind_of_order_is_decided_in_this_method": false}, "notes_on_the_results": {"notes": ["The free electrons' plasma energy is 4.78 eV (4.9 across c and 4.5 along c). The mean ε₁ first rises through zero at 1.59 eV, but with an ε₂ of 18 that is too damped to count as a plasmon. The lowest zero that is sharp, or has little loss, is the plasmon at 14.17 eV.", "Up to 8 eV, the mean ε₂ of the transitions between bands has a local peak of 20 at 4.3 eV. It is already over 1 at 0.3 eV, the lowest energy that is looked at, so no onset is given. A clear window, in which it stays under 1 just above the plasmon, is looked for only where the plasmon lies under 5 eV.", "Between 0.5 and 5 eV, a small sphere of it in water absorbs with its most prominent peak at 2.12 eV, where its cross-section for each volume is 15 μm² per μm³ and ε is 2.7 + 11i for the polarisation that absorbs most. By 5 eV that cross-section has risen further, to 37. The sphere's plasmon needs ε₁ near −3.5 and a small ε₂.", "From 1.44 eV to 1.86 eV, ε₁ is negative for one polarisation and positive for another. But to count as hyperbolic it has to be larger in size than ε₂ in both, and no such range is 0.05 eV wide. Within that stretch it comes nearest at 1.55 eV, where ε is −1.3 + 17i across c and 1.5 + 19i along c.", "The remaining notes are on the crystal's structure and ground state.", "The magnetic order is undecided, since the lowest states are too close to rank with confidence. DFT often gives a metal weak moments that the real one lacks, so this one's may not be real."]}, "run_times": {"this_property": ["r²SCAN single point with independent-particle optics (8 atoms, 864 k-points, 136 bands, k·p interpolation between the k-points, spin-polarised): 69 s on 16 vCPUs (AMD EPYC)."]}}